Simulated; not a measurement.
{"formula": "Zr4BN2", "space_group": "Cmcm", "property": "relaxed structure and formation energy", "method": {"name": "r²SCAN", "program": "dft", "known_error": "On compounds other than oxides and halides in our tests, it missed measured formation enthalpies by 0.06 eV per atom and volumes by 1.6% on average. Its competing phases and elements may have used any of our builds. Put on one zero, their energies agreed within 0.13 meV per atom in nine of ten, but about one magnetic run in fifty ended in another state."}, "notes": ["A learned potential took the relaxation's first steps, and DFT finished it. No distortion of lower symmetry was looked for, except any that an order of spins or orbitals brings, so the crystal may be unstable against one.", "The hull is built from a list of measured and predicted phases of these elements, in the same method. Most of those were relaxed by a learned potential and then loosely by DFT, which in a few left the potential's cell as it was.", "In our tests the cohesive energies of 22 transition metals missed by 0.4 eV per atom on average, and a compound carries its elements' errors in proportion.", "The states at the Fermi level are averaged over about 0.1 eV.", "A label such as Zr1 counts that element's sites, in the structure's order.", "Our list of phases has no other structure of this formula, so none was compared."], "structure": {"cell": {"a": 3.328, "b": 10.737, "c": 11.173}, "sites": [["Zr", "4a", 0, 0, 0], ["Zr", "4c", 0, 0.445, 0.25], ["Zr", "8f", 0, 0.2703, 0.6153], ["B", "4c", 0, 0.1077, 0.25], ["N", "8f", 0, 0.365, 0.0635]], "relaxed_in": "r²SCAN", "before_relaxation": {"source": "a calculated one from the Alexandria database", "space_group": "Cmcm", "cell": {"a": 3.335, "b": 10.802, "c": 11.218}, "sites": [["Zr", "4a", 0, 0, 0], ["Zr", "4c", 0, 0.4456, 0.25], ["Zr", "8f", 0, 0.2709, 0.6159], ["B", "4c", 0, 0.1073, 0.25], ["N", "8f", 0, 0.3644, 0.0636]]}}, "values": {"formation_energy_eV_per_atom": -1.342, "energy_above_hull_meV_per_atom": 56, "cohesive_energy_eV_per_atom": 6.85, "band_gap_eV": 0.0, "states_at_fermi_level_per_eV_per_atom": 0.31, "unenhanced_sommerfeld_coefficient_mJ_per_K2_per_mol_of_atoms": 0.72, "density_g_per_cm3": 6.72, "volume_Å3_per_atom": 14.26, "magnetic_order": "none", "dimensions_of_bonding": 3, "is_polar": false, "nearest_neighbours_Å": {"Zr–N": 2.24, "Zr–B": 2.41}, "neighbours": {"Zr1": "4 N at 2.32 Å, 2 B at 3.02 Å and 12 Zr at 3.18 to 3.33 Å [ZrN₄B₂ octahedron, uneven bonds]", "Zr2": "2 N at 2.25 Å, 2 B at 2.41 Å and 12 Zr at 3.22 to 3.41 Å", "Zr3": "3 N (1 at 2.24 and 2 at 2.28 Å), 2 B at 2.60 Å and 11 Zr at 3.01 to 3.41 Å", "B": "8 Zr (2 at 2.41, 4 at 2.60 and 2 at 3.02 Å)", "N": "6 Zr at 2.24 to 2.32 Å"}, "lowest_mixture_of_other_formulas": [{"formula": "Zr2N", "space_group": "P4_2/mnm", "share_of_atoms": 0.514, "formation_energy_eV_per_atom": -1.38, "structure_is_from": "the Materials Project"}, {"formula": "Zr6BN4", "space_group": "C2", "share_of_atoms": 0.314, "formation_energy_eV_per_atom": -1.613, "structure_is_from": "our own calculations"}, {"formula": "ZrB2", "space_group": "P6/mmm", "share_of_atoms": 0.171, "formation_energy_eV_per_atom": -1.063, "structure_is_from": "the Materials Project"}], "energy_above_that_mixture_meV_per_atom": 56}, "notes_on_the_results": {"notes": ["Through its 4 N, Zr1 shares edges with 4 Zr, and corners with 12 Zr (Zr–N–Zr 91 to 177°). Through its 2 N, Zr2 shares corners with 10 Zr (Zr–N–Zr 90 to 175°). Through its 3 N, Zr3 shares edges with 3 Zr, and corners with 9 Zr (Zr–N–Zr 90 to 177°). That count leaves out B.", "The formation energy is relative to ω-Zr (lower in r²SCAN than its usual form), α-rhombohedral B and N₂ molecules.", "No lower state came from starting with parallel spins."]}, "run_times": {"relaxation_and_ground_state": ["The learned potential PET-MAD, first guess at the structure, which DFT may not use (14 atoms): 20 s on 4 vCPUs (AMD EPYC).", "r²SCAN single point, 2 runs (14 atoms): 12 s (192 k-points, light settings) and 16 s (48 k-points, spin-polarised) on 4 vCPUs (AMD EPYC).", "r²SCAN single point, 3 runs (14 atoms): from 10 s (192 k-points, spin-polarised, light settings) to 13 s (450 k-points) on 16 vCPUs (AMD EPYC), summing to 36 s.", "r²SCAN relaxation (14 atoms, 192 k-points, 6 steps): 13 s on 16 vCPUs (AMD EPYC).", "r²SCAN single point with band energies (14 atoms, 240 k-points, bands at 223 k-points): 15 s on 16 vCPUs (AMD EPYC).", "Together these used 20 vCPU-minutes."]}}